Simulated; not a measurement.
{"series": "Pairs of Cl on a site of Te with a defect on a site of Cd in zinc-blende CdTe, at the charge 0", "what_changes": "the partner", "about": "These values are gathered from the members' own records, and the series may have further members that aren't given here. A pair of members is compared in the methods that have both. The methods disagree on it if two put it in opposite orders, each by more than any stated margin, and it's otherwise too close to tell if one is within that margin. Signs are counted likewise. A percentage is null where the mean size is within the margin. Agreement between methods doesn't show that they're right.", "quantities": [{"quantity": "the relaxation volume, in Å³", "methods_and_checks": ["Plane-wave PAW DFT, from supercells' stresses, with each method on its own lattice. Against measurements, and as a share of their mean size, HSE06 missed the volumes of 12 dopants in Si, Ge, GaAs and diamond by 20% on average, the pressure shifts of 16 levels in Si, Ge, GaAs and InP by 19%, and the traceless dipoles of 6 defects in Si and diamond by 26%, with every clear sign right. Most of those levels' shifts are largely the band's own. No other host was checked, and so no oxide or nitride."], "members": [{"member": "Ag on a site of Cd", "HSE06": -3.8, "DD-r²SCAN": -6.1, "r²SCAN": -6.8}, {"member": "In on a site of Cd", "HSE06": 2.6, "DD-r²SCAN": -0.1, "r²SCAN": -0.6}, {"member": "Na on a site of Cd", "HSE06": -2.1, "DD-r²SCAN": -3.7, "r²SCAN": -4.4}], "agreement": {"margin": 0.7, "all methods": {"on_each_member's_sign": {"agree": 2, "disagree": 0, "too_close_to_tell": 1}, "on_each_pair's_order": {"agree": 3, "disagree": 0}}, "DD-r²SCAN against HSE06": {"on_each_member's_sign": {"agree": 2, "disagree": 0, "too_close_to_tell": 1}, "on_each_pair's_order": {"agree": 3, "disagree": 0}, "mean_difference": -2.2, "mean_absolute_difference_as_percent_of_the_mean_size": 77.6, "mean_absolute_difference_in_changes_between_members_as_percent_of_their_mean_size": 17.2}, "r²SCAN against HSE06": {"on_each_member's_sign": {"agree": 2, "disagree": 0, "too_close_to_tell": 1}, "on_each_pair's_order": {"agree": 3, "disagree": 0}, "mean_difference": -2.83, "mean_absolute_difference_as_percent_of_the_mean_size": 100.0, "mean_absolute_difference_in_changes_between_members_as_percent_of_their_mean_size": 14.1}}}]}